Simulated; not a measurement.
{"formula": "LuCuIn", "space_group": "P-62m", "property": "Bader charges", "method": {"name": "r²SCAN, with Bader's analysis of the density", "program": "our DFT code", "known_error": "In our tests on over 100 crystals, our DFT code's and VASP's mean charges of an element differed by 0.01 e in the median, and by about 0.3 e at most, in perchlorates, where our DFT code's match a calculation with all the electrons."}, "notes": ["Sites are numbered by element in the order of the structure's list, and are given only where an element's atoms differ by 0.05 e or more.", "A Bader charge is not an oxidation state: in a salt it's usually smaller, and in an alloy it also counts how the atoms share the space.", "Our own script averages the atoms' charges, and gives any maximum of the density on a bond between two like atoms of a non-metal or metalloid to those atoms.", "Electrons between the atoms, as in an electride, count as an atom's unless the density has a maximum there."], "structure": {"cell": {"a": 7.372, "c": 3.789}, "sites": [["Lu", "3f", 0.4086, 0, 0], ["Cu", "1a", 0, 0, 0], ["Cu", "2d", "1/3", "2/3", 0.5], ["In", "3g", 0.7415, 0, 0.5]], "relaxed_in": "r²SCAN", "starting_structure": "a calculated one from the Open Quantum Materials Database"}, "values": {"mean_charges_e": {"Lu": 1.56, "Cu": -1.08, "In": -0.48}, "charges_of_unlike_sites_e": {"Cu1": -0.79, "Cu2": -1.22}, "mean_basin_volumes_Å3": {"Lu": 15.8, "Cu": 19.8, "In": 23.8}}, "ground_state": {"method": "r²SCAN", "program": "our DFT code", "energy_above_hull_meV_per_atom": 0, "magnetic_order": "none"}, "run_times": {"this_property": ["Our DFT code, r²SCAN single point with Bader charges (9 atoms, 637 k-points): 66 s on 4 vCPUs (AMD EPYC)."]}}